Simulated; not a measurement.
{"guest": "H", "face": "δ-Ni₂Si(100)", "about": "H on the face and between the atoms under it. That bears on whether it gathers at the face of a growing film of Ni2Si, or is buried in it. The face was cut from the crystal with a = 5.02, b = 3.71, c = 7.04 Å, with Ni outermost.", "coverage": "1 H atom in the cell, or 1.9 on each nm²", "method": "Plane-wave PAW DFT in VASP 6.6.1, with its usual datasets at 450 eV. rev-vdW-DF2 made the structures, from the proposals of the learned potential PET-MAD. RPBE, BEEF-vdW and r²SCAN+rVV10 are single points on those, with all lengths scaled to each one's own lattice. The face is an ideal one, in a small cell with no other defect, and energies are electronic unless they say otherwise. The slab is Ni40Si20, 11.9 Å thick with its lowest 24 atoms held, in a cell of 0.52 nm² by 25.6 Å. Its k-mesh is 3×3 for structures and 4×5 shifted for energies, which are extrapolated from a Gaussian smearing of 0.2 eV, and have a dipole correction. The slab's runs have no spin, and each state was tested for a magnet from one start in rev-vdW-DF2. As the clean slab relaxed, an atom moved by 0.44 Å from the ideal cut. Against rev-vdW-DF2's, lengths are +1.2% in RPBE, +0.7% in BEEF-vdW, -0.9% in r²SCAN+rVV10. A depth is measured from the surface that a ball of radius 4 Å traces as it rolls over the film's nuclei. An atom is on the face where that is negative, shallow down to 2.15 Å, and deep from there to 4.3 Å.", "search": "PET-MAD relaxed 224 starts of the atom, on the face and under it, and found 27 minima that leave the other atoms on their sites. DFT relaxed the lowest few of each zone, and also started in up to three shallow holes where PET-MAD has no minimum. A zone's state is the lowest that ended there. Any structure in which whole planes of the film had slid was set aside, even if lower, since these values are for the unfaulted film. PET-MAD then tried 35 bands between near minima, and 48 pushes of the atom. A top is the highest saddle that DFT converged on the lowest route that was found between two states, and was followed down on both sides. A route may begin at any site on the face whose depth is less than −0.8 Å, since moves along the face are taken to be easier. A lower state or route may exist, and a hop this near the face needn't have the bulk's barrier. Last, as a test, each buried state with a film atom over 0.6 Å off its clean site was shaken at random, by about 0.08 Å an atom, and relaxed again. One such shake can miss an unstable state.", "known_errors": ["Our check against measurements, mostly quoted ones, had only lone atoms in pure metals, with no halogen and only two on a lattice site. It added the interstitials' zero-point energies. For the deepest H's energy against the enthalpy of solution in the bulk, in 14 cases (H), rev-vdW-DF2 was off by a mean 0.11 eV (24% of their mean size), and by 21% in the changes between them, which met our mark. The first figure is 42% in RPBE, 52% in BEEF-vdW and 23% in r²SCAN+rVV10. For the face's state against the deepest, beside the enthalpy of segregation, in 15 cases (C, S, Si and H), rev-vdW-DF2 was off by a mean 0.29 eV (23% of their mean size), and by 56% in the changes between them, which missed our mark. The first figure is 25% in RPBE, 25% in BEEF-vdW and 30% in r²SCAN+rVV10. Those on a lattice site were off by 0.70 eV (50%) and 0.75 eV (79%), against measurements that we had marked beforehand as weak.", "For the barriers against measured ones, most of which are of diffusion in the bulk and were set beside the inner hop's, in 15 cases (C, H, N and O), rev-vdW-DF2 was off by a mean 0.24 eV (18% of their mean size), and by 34% in the changes between them, which missed our mark. The first figure is 17% in RPBE, 19% in BEEF-vdW and 19% in r²SCAN+rVV10.", "In random samples, the differences between a case's states and tops moved by a mean 0.01 eV (1% of their mean size) and at most 0.10 eV, in 174 cases, with two more k-points each way in rev-vdW-DF2. Lone atoms' formation energies then moved by a mean 0.01 eV (1% of their mean size) and at most 0.14 eV, in 171 cases. The Bader charges' grid wasn't tested.", "Our DFT code, a second code with its own datasets, differed on the energies between states and tops by a mean 0.02 eV (1% of their mean size) and at most 0.14 eV, in 122 cases, and in r²SCAN+rVV10 by a mean 0.02 eV (1% of their mean size) and at most 0.15 eV, in 122 cases. It didn't repeat the formation energies.", "On lattice sites, a larger slab moved those differences in rev-vdW-DF2 by a mean 0.11 eV (13% of their mean size) and at most 0.53 eV, in 18 cases, and the formation energies by a mean 0.09 eV (5% of their mean size) and at most 0.59 eV, in 20 cases.", "Between the atoms, a larger slab moved those differences in rev-vdW-DF2 by a mean 0.08 eV (4% of their mean size) and at most 0.37 eV, in 9 cases, and the formation energies by a mean 0.05 eV (4% of their mean size) and at most 0.20 eV, in 9 cases.", "With three times the starts, on the same potential, 1 of 119 states and 1 of 15 tops were new or over 0.05 eV lower."], "states": {"on the face": {"formation_energy_eV": {"from": "½ H2, in the gas", "rev-vdW-DF2": -0.31, "RPBE": -0.16, "BEEF-vdW": -0.13, "r²SCAN+rVV10": -0.4, "range": "0.27 eV, 108% of their mean size", "signs": "agree"}, "in_rev-vdW-DF2": {"depth_Å": -1.28, "height_over_the_clean_face's_outermost_atoms_Å": 0.83, "nearest_neighbours_Å": {"Ni": [1.65, 1.66]}, "bader_charge_e": -0.21, "largest_move_of_a_film_atom_Å": 0.17, "strain_energy_of_the_film_without_its_guests_on_the_structures_mesh_eV": 0.13, "wavenumbers_cm-1": "288 1049 1288", "it_and_its_neighbours_Å": "H 0.00 0.00 0.83; Ni 0.86 0.45 -0.50; Ni -1.29 -0.68 0.05"}}, "shallow": {"formation_energy_eV": {"from": "½ H2, in the gas", "rev-vdW-DF2": 0.53, "RPBE": 0.71, "BEEF-vdW": 0.79, "r²SCAN+rVV10": 0.5, "range": "0.29 eV, 46% of their mean size", "signs": "agree"}, "energy_over_that_on_the_face_eV": {"rev-vdW-DF2": 0.84, "RPBE": 0.87, "BEEF-vdW": 0.92, "r²SCAN+rVV10": 0.9, "range": "0.08 eV, 9% of their mean size", "signs": "agree"}, "in_rev-vdW-DF2": {"depth_Å": 0.91, "height_over_the_clean_face's_outermost_atoms_Å": -1.23, "nearest_neighbours_Å": {"Ni": [1.64, 1.64, 1.67], "Si": [1.93]}, "bader_charge_e": -0.23, "largest_move_of_a_film_atom_Å": 0.81, "strain_energy_of_the_film_without_its_guests_on_the_structures_mesh_eV": 0.38, "wavenumbers_cm-1": "867 1021 1249", "it_and_its_neighbours_Å": "H 0.00 0.00 -1.23; Ni 0.13 -1.03 0.04; Ni 0.75 -0.80 -2.45; Ni -1.66 0.18 -1.23; Si 0.32 1.25 0.20"}}, "deep": {"formation_energy_eV": {"from": "½ H2, in the gas", "rev-vdW-DF2": 0.85, "RPBE": 0.96, "BEEF-vdW": 1.04, "r²SCAN+rVV10": 0.84, "range": "0.20 eV, 22% of their mean size", "signs": "agree"}, "energy_over_that_on_the_face_eV": {"rev-vdW-DF2": 1.16, "RPBE": 1.13, "BEEF-vdW": 1.18, "r²SCAN+rVV10": 1.24, "range": "0.11 eV, 9% of their mean size", "signs": "agree"}, "in_rev-vdW-DF2": {"depth_Å": 3.23, "height_over_the_clean_face's_outermost_atoms_Å": -3.9, "nearest_neighbours_Å": {"Ni": [1.65, 1.67, 1.8, 1.95, 2.0], "Si": [1.93]}, "bader_charge_e": -0.18, "largest_move_of_a_film_atom_Å": 0.15, "strain_energy_of_the_film_without_its_guests_on_the_structures_mesh_eV": 0.13, "wavenumbers_cm-1": "338 780 1208", "it_and_its_neighbours_Å": "H 0.00 0.00 -3.90; Ni -1.23 -0.53 -4.86; Ni -0.61 -0.20 -2.36; Ni 1.18 -1.35 -3.77; Si 1.46 0.89 -3.00; Ni 1.06 0.67 -5.39; Ni -0.53 1.92 -3.76"}}}, "barriers": {"rates": "By transition-state theory for one atom, at kT/h over the highest in free energy of the top and the two states, with no tunnelling or count of equivalent paths. Only that atom vibrates, harmonically and as in rev-vdW-DF2, with modes under 50 cm⁻¹ raised to that. At a top it has the two modes across its own motion.", "°C": [200, 300, 400], "from the face to the shallow state": {"route": "PET-MAD's route has 3 saddles, of which DFT tried the highest 3. DFT tried the tops of 3 routes.", "inward": {"barrier_eV": {"rev-vdW-DF2": 1.0, "RPBE": 1.02, "BEEF-vdW": 1.06, "r²SCAN+rVV10": 1.11, "range": "0.11 eV, 11% of their mean size"}, "rev-vdW-DF2_zero_point_change_to_the_top_eV": -0.03, "rev-vdW-DF2_prefactor_at_300_°C_per_s": "6.3e+12", "log10_rate_constant_per_s": {"rev-vdW-DF2": [2.4, 4.3, 5.6], "RPBE": [2.2, 4.1, 5.4], "BEEF-vdW": [1.8, 3.8, 5.1], "r²SCAN+rVV10": [1.3, 3.3, 4.7], "range": [1.1, 1.0, 0.9]}}, "outward": {"barrier_eV": {"rev-vdW-DF2": 0.17, "RPBE": 0.15, "BEEF-vdW": 0.14, "r²SCAN+rVV10": 0.21, "range": "0.07 eV, 42% of their mean size"}, "rev-vdW-DF2_zero_point_change_to_the_top_eV": -0.06, "rev-vdW-DF2_prefactor_at_300_°C_per_s": "1.1e+13", "log10_rate_constant_per_s": {"rev-vdW-DF2": [11.9, 12.1, 12.3], "RPBE": [12.0, 12.3, 12.4], "BEEF-vdW": [12.2, 12.4, 12.5], "r²SCAN+rVV10": [11.4, 11.7, 12.0], "range": [0.8, 0.7, 0.5]}}, "top_in_rev-vdW-DF2": {"depth_Å": 1.68, "height_over_the_clean_face's_outermost_atoms_Å": -2.24, "nearest_neighbours_Å": {"Ni": [1.62, 1.62]}, "bader_charge_e": -0.14, "largest_move_of_a_film_atom_Å": 0.52, "strain_energy_of_the_film_without_its_guests_on_the_structures_mesh_eV": 0.17, "wavenumbers_cm-1": "1031 1094", "it_and_its_neighbours_Å": "H 0.00 0.00 -2.24; Ni 0.07 -1.62 -2.38; Ni 0.13 0.53 -3.77"}, "minima_on_its_two_sides_in_rev-vdW-DF2": {"outer": {"is": "on the face", "depth_Å": -0.53, "eV_against_the_top_on_the_structures_mesh": -0.68}, "inner": {"is": "shallow", "depth_Å": 1.78, "eV_against_the_top_on_the_structures_mesh": -0.07}}}, "from the shallow state to the deep state": {"route": "PET-MAD's route has 2 saddles, of which DFT tried the highest 2.", "inward": {"barrier_eV": {"rev-vdW-DF2": 0.59, "RPBE": 0.54, "BEEF-vdW": 0.54, "r²SCAN+rVV10": 0.64, "range": "0.10 eV, 17% of their mean size"}, "rev-vdW-DF2_zero_point_change_to_the_top_eV": -0.02, "rev-vdW-DF2_prefactor_at_300_°C_per_s": "1.0e+13", "log10_rate_constant_per_s": {"rev-vdW-DF2": [6.9, 8.0, 8.8], "RPBE": [7.5, 8.5, 9.2], "BEEF-vdW": [7.4, 8.4, 9.2], "r²SCAN+rVV10": [6.4, 7.6, 8.4], "range": [1.1, 0.9, 0.8]}}, "outward": {"barrier_eV": {"rev-vdW-DF2": 0.27, "RPBE": 0.29, "BEEF-vdW": 0.29, "r²SCAN+rVV10": 0.3, "range": "0.03 eV, 10% of their mean size"}, "rev-vdW-DF2_zero_point_change_to_the_top_eV": 0.03, "rev-vdW-DF2_prefactor_at_300_°C_per_s": "6.3e+12", "log10_rate_constant_per_s": {"rev-vdW-DF2": [9.6, 10.2, 10.6], "RPBE": [9.4, 10.0, 10.5], "BEEF-vdW": [9.4, 10.0, 10.4], "r²SCAN+rVV10": [9.3, 9.9, 10.4], "range": [0.3, 0.3, 0.2]}}, "top_in_rev-vdW-DF2": {"depth_Å": 2.53, "height_over_the_clean_face's_outermost_atoms_Å": -3.08, "nearest_neighbours_Å": {"Ni": [1.54, 1.55], "Si": [1.82]}, "bader_charge_e": -0.27, "largest_move_of_a_film_atom_Å": 0.38, "strain_energy_of_the_film_without_its_guests_on_the_structures_mesh_eV": 0.35, "wavenumbers_cm-1": "920 1862", "it_and_its_neighbours_Å": "H 0.00 0.00 -3.08; Ni 0.41 1.28 -3.83; Ni 0.51 -1.21 -2.26; Si -1.73 0.20 -3.58"}, "minima_on_its_two_sides_in_rev-vdW-DF2": {"outer": {"is": "shallow", "depth_Å": 1.76, "eV_against_the_top_on_the_structures_mesh": -0.49}, "inner": {"is": "deep", "depth_Å": 3.21, "eV_against_the_top_on_the_structures_mesh": -0.27}}}}, "doubts": ["Some of these results are doubtful; see the notes after them."], "notes_on_the_results": {"doubts": ["The clean slab may be a magnet, as its test with spin gave no usable energy."]}, "run_times": ["rev-vdW-DF2 single points on a crystal at several volumes in VASP (12 atoms): 1,033 s on 16 vCPUs (AMD EPYC).", "RPBE single points on a crystal at several volumes in VASP (12 atoms): 621 s on 16 vCPUs (AMD EPYC).", "BEEF-vdW single points on a crystal at several volumes in VASP (12 atoms): 1,097 s on 16 vCPUs (AMD EPYC).", "r²SCAN+rVV10 single points on a crystal at several volumes in VASP (12 atoms): 1,146 s on 16 vCPUs (AMD EPYC).", "a search with the learned potential PET-MAD, 6 runs (60 to 61 atoms): 25 to 1,228 s each on 16 vCPUs (AMD EPYC).", "rev-vdW-DF2 relaxation of a slab in VASP, with the learned potential PET-MAD choosing the steps, 18 runs (60 to 61 atoms): 487 to 2,046 s each on 16 vCPUs (AMD EPYC, Intel Xeon).", "rev-vdW-DF2 single point on a slab in VASP, with Bader's charges by critic2, 8 runs (60 to 61 atoms): 456 to 829 s each on 16 vCPUs (AMD EPYC, Intel Xeon).", "RPBE, BEEF-vdW and r²SCAN+rVV10 single points on a slab in VASP, 6 runs (60 to 61 atoms): 2,050 to 3,356 s each on 16 vCPUs (AMD EPYC).", "rev-vdW-DF2 test for spin in VASP (60 atoms): 5,848 s on 16 vCPUs (AMD EPYC).", "rev-vdW-DF2 test for spin, force constants of a guest, and single point without it in VASP, 5 runs (61 atoms): 2,876 to 7,173 s each on 16 vCPUs (AMD EPYC, Intel Xeon).", "rev-vdW-DF2 search for a saddle in VASP, with the learned potential PET-MAD choosing the steps, 7 runs (61 atoms): 1,077 to 1,872 s each on 16 vCPUs (AMD EPYC, Intel Xeon).", "rev-vdW-DF2 relaxations from a saddle's two sides in VASP, with the learned potential PET-MAD choosing the steps, 2 runs (61 atoms): 2,325 to 2,908 s each on 16 vCPUs (AMD EPYC).", "rev-vdW-DF2 band between two minima in VASP, with the learned potential PET-MAD choosing the steps (61 atoms): 3,190 s on 32 vCPUs (Intel Xeon).", "rev-vdW-DF2 relaxation of a molecule, and its single points in four functionals, in VASP (2 atoms): 132 s on 16 vCPUs (AMD EPYC)."]}